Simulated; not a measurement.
{"formula": "Cu2MgO4", "space_group": "I4_1/a", "property": "elastic stiffness", "method": {"name": "r²SCAN, from the stresses under strains of about 1% with the atoms relaxed, at 0 K", "program": "dft", "known_error": "In our tests of r²SCAN on semiconductors and insulators without moments, the bulk modulus was typically 6% from the measured one (167 crystals), and the shear modulus 4%, mostly too high (57)."}, "notes": ["The constants are the independent ones, in Voigt's notation, with x along a and y in the plane of a and b.", "The first three moduli are a polycrystal's, as Hill's means of Reuss's and Voigt's bounds, and they give the sound speeds and the Debye temperature. The hydrostatic bulk modulus is a single crystal's, in the limit of zero pressure. The minimum conductivity is Cahill's estimate of what vibrations alone would carry in the same solid fully disordered, at high temperature, and isn't the crystal's.", "An elastically stable crystal can still have unstable vibrations.", "The remaining notes are on the crystal's structure and ground state.", "In our tests on oxides and fluorides of Cu or Ag that is beyond divalent, the gap in r²SCAN was typically 45 to 65% narrower than HSE06's, which may itself be too wide."], "caution": "The crystal's structure or ground state is in some doubt; see the notes after the results.", "values": {"bulk_modulus_GPa": 144, "shear_modulus_GPa": 70.9, "young_modulus_GPa": 183, "poisson_ratio": 0.29, "elastically_stable": true, "elastic_constants_GPa": {"C11": 248, "C12": 74.6, "C13": 92.4, "C33": 294, "C44": 71.0, "C66": 51.3, "C16": 20.0}, "density_g_per_cm3": 5.33, "hydrostatic_bulk_modulus_GPa": 144, "bulk_modulus_bounds_GPa": [144, 145], "shear_modulus_bounds_GPa": [68.0, 73.9], "universal_anisotropy_index": 0.45, "bulk_over_shear_modulus": 2.04, "young_moduli_along_x_y_z_GPa": [197, 197, 241], "linear_compressibilities_along_x_y_z_per_TPa": [2.6, 2.6, 1.77], "longitudinal_sound_speed_km_per_s": 6.7, "transverse_sound_speed_km_per_s": 3.65, "mean_sound_speed_km_per_s": 4.07, "debye_temperature_K": 570, "minimum_lattice_thermal_conductivity_W_per_m_K": 1.7}, "structure": {"origin_choice": 2, "cell": {"a": 5.369, "c": 9.312}, "sites": [["Cu", "8c", 0, 0, 0], ["Mg", "4b", 0, 0.25, 0.625], ["O", "16f", 0.1568, 0.0468, 0.8272]], "relaxed_in": "r²SCAN", "starting_structure": "a calculated one from the Materials Project"}, "ground_state": {"method": "r²SCAN", "program": "dft", "energy_above_hull_meV_per_atom": 11, "magnetic_order": "none"}, "notes_on_the_results": {"notes": ["The remaining notes are on the crystal's structure and ground state.", "The crystal's relaxation moved far from the starting structure."]}, "run_times": {"this_property": ["r²SCAN relaxation in a fixed cell for the elastic constants, 5 runs (14 atoms, 432 k-points): from 6 s (1 step) to 76 s (5 steps) on 16 vCPUs (AMD EPYC), summing to 3.8 min."]}}